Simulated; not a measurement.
{"formula": "K3ScMo3O12", "space_group": "Pca2_1", "property": "effective masses", "method": {"name": "r²SCAN without spin–orbit coupling or phonons, as the bare bands' conductivity masses, averaged over each edge's carriers at 300 K", "program": "The DFT code and BoltzTraP2 26.3.1"}, "notes": ["A carrier's mass is the harmonic mean over directions.", "The distance to the next band is the least at one k-point, among the states within 0.1 eV of the edge.", "A density-of-states mass gives the effective density of states at 300 K, and can lie under the conductivity mass where a band isn't parabolic.", "Coordinates of k are in the reciprocal axes of the conventional cell.", "The remaining notes are on the crystal's structure and ground state.", "In a wide-gap oxide of Ti, V, Nb, Ta, Mo or W, the gap in r²SCAN is typically 0 to 15% below the measured edge of absorption, by our tests."], "caution": "Some of these results are doubtful; see the notes after them.", "values": {"electron_mass_mₑ": 5.5, "electron_masses_by_direction_mₑ": {"along c": 4.0, "along a": 4.3, "along b": 17}, "electron_density_of_states_mass_mₑ": 5.7, "effective_density_of_conduction_states_at_300_K_per_cm3": 3.4e+20, "conduction_bottom_at": "zone-boundary point k = (0, 0.5, 0)", "distance_to_the_next_conduction_band_eV": 0.0, "hole_mass_mₑ": 20, "hole_masses_by_direction_mₑ": {"along c": 15, "along b": 17, "along a": 43}, "hole_density_of_states_mass_mₑ": 14, "effective_density_of_valence_states_at_300_K_per_cm3": 1.3e+21, "valence_top_at": "Γ", "distance_to_the_next_valence_band_eV": 0.0}, "structure": {"cell": {"a": 10.895, "b": 9.346, "c": 13.682}, "sites": [["K", "4a", 0.0176, 0.0278, 0], ["K", "4a", 0.2237, 0.6815, 0.0143], ["K", "4a", 0.2294, 0.0451, 0.7173], ["Sc", "4a", 0.2615, 0.4342, 0.2658], ["Mo", "4a", 0.0378, 0.7534, 0.7534], ["Mo", "4a", 0.0581, 0.7516, 0.2661], ["Mo", "4a", 0.1695, 0.3166, 0.5129], ["O", "4a", 0.0158, 0.2761, 0.4955], ["O", "4a", 0.0783, 0.8813, 0.1751], ["O", "4a", 0.0692, 0.8998, 0.8279], ["O", "4a", 0.1266, 0.8129, 0.3733], ["O", "4a", 0.1257, 0.2752, 0.2461], ["O", "4a", 0.1034, 0.2745, 0.7859], ["O", "4a", 0.1165, 0.5994, 0.7982], ["O", "4a", 0.0971, 0.7992, 0.6386], ["O", "4a", 0.1317, 0.5905, 0.2276], ["O", "4a", 0.1876, 0.4266, 0.619], ["O", "4a", 0.2242, 0.4249, 0.4139], ["O", "4a", 0.2488, 0.155, 0.5265]], "relaxed_in": "r²SCAN", "starting_structure": "a measured one from the Crystallography Open Database"}, "ground_state": {"method": "r²SCAN", "program": "dft", "energy_above_hull_meV_per_atom": 1, "magnetic_order": "none"}, "notes_on_the_results": {"notes": ["The remaining notes are on the crystal's structure and ground state.", "The crystal's relaxation moved far from the starting structure."], "on_the_method": {"known_error": "We have no test on bands as narrow as its electrons' and holes', whose masses depend strongly on the functional, and whose real carriers often hop as small polarons."}}, "run_times": {"this_property": ["r²SCAN single point with band energies, 9 runs (76 atoms, 8 k-points): from 25 s (bands at 1 k-point) to 12 min (bands at 167 k-points) on 16 vCPUs (Intel Xeon), summing to 68 min.", "BoltzTraP2, band interpolation and Boltzmann transport (76 atoms, 46 bands, 291 irreducible k-points): 14 s on 4 vCPUs (AMD EPYC).", "Together these used 18 vCPU-hours."]}}